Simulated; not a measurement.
{"subject": "Diffusion of one Ru adatom on one layer of pseudomorphic W on Ta(110)", "series": ["Adatoms on one layer of pseudomorphic W on Ta(110), in which the adatom changes", "Ru adatoms on Ta(110), with a pseudomorphic cap beneath them, in which the cap changes"], "substrate": "The cell has Ta₄₈W₁₆ and one adatom, in 11.41 × 11.41 Å at 109°, and is 22.5 Å high. It was cut from the bcc crystal (a = 3.294 Å in r²SCAN+rVV10), with close-packed rows along x, and its lowest 32 atoms are held. The added element's arrangement is a chosen model, begun on the sites that continue the metal's own stacking, and wasn't compared with others, such as mixed, clustered or misfitted ones. The clean slab was relaxed in each semilocal method, also from one random shake, which found nothing lower by over 0.02 eV. No other reconstruction was tried, whatever the real face does.", "method": {"r²SCAN+rVV10": "Plane-wave PAW in the DFT code, with a cutoff of 450 eV (the middle of a smooth one), 3 × 3 k-points centred on Γ, Gaussian smearing of 0.15 eV extrapolated to zero, and a dipole correction. Sites and saddles were run without spin, unless a test of each found a lower magnetic state. Each site and saddle is converged to 0.03 eV/Å on DFT's own forces, and each saddle's DFT curvature along its path is negative or nearly zero, unless a doubt says otherwise. Forces had an SCF tolerance of 1e-6 eV an atom, which is looser than the default. Each energy had the default, and the program's search for lower electronic states.", "PBEsol": "Converged in the same way at its own lattice constant (-0.4%), with a cutoff of 420 eV. Its points began at r²SCAN+rVV10's, and it had no search of its own for other sites or paths.", "RPBE": "Converged in the same way at its own lattice constant (+1.4%), with a cutoff of 420 eV. Its points began at r²SCAN+rVV10's, and it had no search of its own for other sites or paths.", "search": "The learned potential PET-MAD-S v1.6.0 and then PET-OMat-S v1.0.0, corrected to this case's 14 r²SCAN+rVV10 points, proposed the structures. From 6 unlike places it found 2 sites and traced 4 paths between sites, and 4 exchanges with one surface atom, of which DFT followed the lowest if it came within about 0.6 eV of the hops. Every energy here is DFT's, but which sites a saddle joins, and the stability of each point in other directions, rest on that corrected potential. An exchange that DFT didn't follow can still end far below the adatom's lowest site.", "left_out": "The energies have no zero-point or thermal part, and no spin–orbit coupling. The cell is neutral, and the surface has no defects but those named."}, "known_errors": ["No measurement on a strained, capped, alloyed or partly covered metal was compared. Against 87 measured barriers on flat faces, mostly of metals, r²SCAN+rVV10's median error is 26% (0.08 eV), more often too high than too low, which misses our mark of 20%. Between cases that share an adatom or a substrate and differ by over 0.1 eV, it has the right order in 169 of 186 pairs, with a mean error of 47% of the mean difference. The measurements have errors too, and those of different laboratories sometimes differ severalfold. On the 67 that all three have, the median errors are 25% in r²SCAN+rVV10, 26% in PBEsol and 19% in RPBE.", "Against 26 measured adsorption energies of metal atoms, nearly all on metals, r²SCAN+rVV10's median error is 26% (0.53 eV; always guessing the measured median gives 15%), and it binds too strongly in 21. That misses our mark of 10%.", "A harder search from other starts, begun on another potential, was made for 24 random cases of this sort. It changed none of 31 barriers by over 0.03 eV, and 2 more had a value in only one of the searches. Rearranged structures are only met by chance, and it met one over 0.1 eV below the usual search's lowest in 1 of those cases. In one its lowest site was 1.6 eV (20%) higher.", "In 15 random cases on flat metals, two more layers with a finer k-mesh and more vacuum changed barriers by a mean of 0.01 eV (2% of their mean size) and at most 0.03 eV, and adsorption energies by a mean of 0.04 eV (1% or less of their mean size) and at most 0.14 eV. In 1 case the larger cell gave no barrier. In one more the two cells' lowest sites were unlike structures, 2.8 eV apart.", "In 11 random cases on flat metals, a wider cell changed barriers by a mean of 0.01 eV (3% of their mean size) and at most 0.07 eV, and adsorption energies by a mean of 0.04 eV (1% of their mean size) and at most 0.11 eV. In one more the two cells' lowest sites were unlike structures, 1.1 eV apart."], "meanings": "An adsorption energy is from the clean slab and the free atom, and is negative where the atom binds. A barrier for hopping is the highest saddle on the lowest route that was found from the adatom's lowest site to a copy of it, less that site's energy. A structure counts as rearranged, and not as a site, if an atom of the slab has left its place, or if the adatom lies over 2 Å below where it would touch the slab from above (by covalent radii).", "energies_eV": {"barrier for hopping, in the easiest direction": {"r²SCAN+rVV10": 0.839, "PBEsol": 0.851, "RPBE": 0.779}, "adsorption energy": {"r²SCAN+rVV10": -6.45, "PBEsol": -7.36, "RPBE": -5.979}}, "agreement_between_methods": ["The barrier for hopping spans 0.072 eV among these 3 methods, or 9% of their mean size.", "The adsorption energy spans 1.381 eV among these 3 methods, or 21% of their mean size.", "They agree on the sign of each energy that more than one of them gives."], "rates_per_second": {"about": "At 25, 100, 250 and 400 °C, for crossing one copy of that saddle from the site that its barrier counts from, by transition-state theory with no tunnelling or recrossing. Every method takes r²SCAN+rVV10's prefactors, which treat the adatom alone, on a held slab, as a quantum harmonic oscillator. The prefactors haven't been checked against measurements, and an error of 0.1 eV in a barrier changes a rate 49-fold at 25 °C and 5.6-fold at 400 °C.", "hopping, in the easiest direction": {"prefactor": "1.0e12, 1.0e12, 1.0e12, 1.0e12 (from vibrations of 1.0, 4.4 and 7.0 THz at the site, and 4.2 and 7.0 THz across the saddle)", "r²SCAN+rVV10": "6.6e-3, 4.7e0, 8.3e3, 5.3e5", "PBEsol": "4.1e-3, 3.2e0, 6.4e3, 4.3e5", "RPBE": "6.8e-2, 3.0e1, 3.1e4, 1.5e6", "fastest_over_slowest": "16, 9.4, 4.9, 3.5"}}, "routes_in_r²SCAN+rVV10": {"barrier for hopping, in the easiest direction": "Routes of this height span the whole plane. On the corrected potential one of them has 2 moves, of 0.5 and 2.8 Å, and advances by (-2.9, 0.0) Å."}, "sites_and_saddles_in_r²SCAN+rVV10": {"lowest site": {"place": "a long bridge (the lattice's own site)", "nearest_neighbours_A": "2 W at 2.38, 1 W at 2.85, 1 W at 2.86", "height_over_the_clean_slab's_outermost_atom_A": 1.7, "most_displaced_atom_of_the_slab": "W, by 0.09 Å", "adatom's_Bader_charge_e": -0.68, "adatom's_Hirshfeld_moment_muB": 0.0, "change_in_the_work_function_eV": -0.32, "atoms_around_the_adatom_A": "Ru 0.00 0.00 0.00; W 0.97 1.38 -1.68; W -0.98 -1.37 -1.68; W 1.91 -1.35 -1.62; W -1.92 1.36 -1.62; Ta -0.01 0.00 -3.83"}, "saddle of the hop": {"energy_over_the_lowest_site_eV": 0.839, "place": "a short bridge", "nearest_neighbours_A": "2 W at 2.34", "height_over_the_clean_slab's_outermost_atom_A": 1.78, "most_displaced_atom_of_the_slab": "W, by 0.14 Å", "adatom's_Bader_charge_e": -0.58, "adatom's_Hirshfeld_moment_muB": 0.0, "change_in_the_work_function_eV": -0.31, "adatom's_rough_share_of_the_motion_along_the_path": 0.93, "atoms_around_the_adatom_A": "Ru 0.00 0.00 0.00; W 0.55 -1.46 -1.75; W -0.55 1.46 -1.75; W 2.30 1.30 -1.69; W -2.30 -1.31 -1.69; W 3.34 -1.39 -1.75; W -3.34 1.39 -1.75; Ta 1.42 0.02 -3.87; Ta -1.42 -0.02 -3.87"}, "other site 1": {"energy_over_the_lowest_site_eV": 0.012, "place": "a long bridge (the lattice's own site)", "nearest_neighbours_A": "2 W at 2.41, 2 W at 2.66", "height_over_the_clean_slab's_outermost_atom_A": 1.25, "most_displaced_atom_of_the_slab": "W, by 0.43 Å", "adatom's_Bader_charge_e": -0.83, "adatom's_Hirshfeld_moment_muB": 0.0, "change_in_the_work_function_eV": -0.2, "atoms_around_the_adatom_A": "Ru 0.00 0.00 0.00; W 1.20 1.70 -1.22; W -1.20 -1.69 -1.23; W 1.93 -1.37 -1.22; W -1.93 1.37 -1.22; Ta 0.00 0.00 -3.18"}}, "clean_surface": {"work_function_eV": {"r²SCAN+rVV10": 4.83, "PBEsol": 4.79, "RPBE": 4.54}, "top_layer's_d_band_centre_from_the_Fermi_level_eV": {"r²SCAN+rVV10": {"W": 0.43}}}, "free_atom": {"moment_muB": {"r²SCAN+rVV10": 4.0, "PBEsol": 4.0, "RPBE": 4.0}}, "run_times": ["r²SCAN+rVV10 relaxation of a bulk metal in the DFT code (1 atoms): 12 s on 8 vCPUs (AMD EPYC).", "r²SCAN+rVV10 relaxation of a clean slab (64 atoms): 680 s on 16 vCPUs (AMD EPYC).", "search for sites and paths on the learned potential PET-MAD-S v1.6.0 (65 atoms): 170 s on 8 vCPUs (AMD EPYC).", "r²SCAN+rVV10 single points that steer the search in the DFT code, 4 runs (65 atoms): 161 to 390 s each on 16 vCPUs (AMD EPYC, Intel Xeon).", "search for sites and paths on the learned potential PET-OMat-S v1.0.0, corrected to the DFT points so far, 4 runs (65 atoms): 205 to 252 s each on 8 vCPUs (AMD EPYC, Intel Xeon).", "r²SCAN+rVV10 points that settle a minimum, and its search for lower states, in the DFT code, 2 runs (65 atoms): 914 to 1,187 s each on 16 vCPUs (AMD EPYC, Intel Xeon).", "r²SCAN+rVV10 points that settle a saddle, and its search for lower states, in the DFT code (65 atoms): 1,521 s on 16 vCPUs (Intel Xeon).", "r²SCAN+rVV10 single point of a clean slab, with the search for lower states, in the DFT code (64 atoms): 1,099 s on 16 vCPUs (Intel Xeon).", "r²SCAN+rVV10 states of a free atom in the DFT code (1 atoms): 40 s on 8 vCPUs (AMD EPYC).", "r²SCAN+rVV10 single points for the adatom's vibrations in the DFT code, 2 runs (65 atoms): 321 to 366 s each on 16 vCPUs (AMD EPYC).", "PBEsol relaxation of a bulk metal in the DFT code (1 atoms): 8 s on 8 vCPUs (AMD EPYC).", "PBEsol relaxation of a clean slab, 2 runs (64 atoms): 30 to 400 s each on 16 vCPUs (AMD EPYC).", "PBEsol single point of a clean slab, with the search for lower states, in the DFT code (64 atoms): 2,196 s on 16 vCPUs (Intel Xeon).", "PBEsol states of a free atom in the DFT code (1 atoms): 14 s on 8 vCPUs (AMD EPYC).", "PBEsol points that settle a minimum, and its search for lower states, in the DFT code, 2 runs (65 atoms): 555 to 1,405 s each on 16 vCPUs (AMD EPYC, Intel Xeon).", "PBEsol points that settle a saddle, and its search for lower states, in the DFT code (65 atoms): 482 s on 16 vCPUs (AMD EPYC).", "RPBE relaxation of a bulk metal in the DFT code (1 atoms): 9 s on 8 vCPUs (AMD EPYC).", "RPBE relaxation of a clean slab, 2 runs (64 atoms): 34 to 416 s each on 16 vCPUs (AMD EPYC).", "RPBE single point of a clean slab, with the search for lower states, in the DFT code (64 atoms): 494 s on 16 vCPUs (AMD EPYC).", "RPBE states of a free atom in the DFT code (1 atoms): 16 s on 8 vCPUs (AMD EPYC).", "RPBE points that settle a minimum, and its search for lower states, in the DFT code, 2 runs (65 atoms): 446 to 458 s each on 16 vCPUs (AMD EPYC).", "RPBE points that settle a saddle, and its search for lower states, in the DFT code (65 atoms): 581 s on 16 vCPUs (AMD EPYC)."]}